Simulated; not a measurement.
{"title": "A matched pair for the selective deposition of Mo: MoO₂Cl₂, with Si(nPr)(OMe)₃ as the inhibitor, on oxidised W and on HfO₂", "precursor": "MoO₂Cl₂ [dichlorodioxomolybdenum]", "inhibitor": "Si(nPr)(OMe)₃ [trimethoxy(propyl)silane]", "co-reactant": "H₂ [hydrogen]", "series": ["Selective deposition: MoO₂Cl₂ [dichlorodioxomolybdenum], after Si(nPr)(OMe)₃ [trimethoxy(propyl)silane], on two surfaces. The first is each member in turn, and the second is amorphous HfO₂ with 6.7 OH per nm²", "Selective deposition: MoO₂Cl₂ [dichlorodioxomolybdenum], after each inhibitor, on two surfaces. The first is amorphous WO₃ with 4.1 OH per nm² (a model of tungsten's native oxide), and the second is amorphous HfO₂ with 6.7 OH per nm²"], "method": "Plane-wave PAW DFT, on periodic slabs. Learned potentials quenched any glass and proposed the poses and paths, and r²SCAN+rVV10 refined the lowest, so it gives the structures, bond lengths and charges. The other functionals' energies are single points on those structures, with hybrids only where the slab has a gap. A lower pose or path may exist, and only a few sorts of first reaction were searched. On a layer those were up to three sorts at what is left of the surface, and one attack on the inhibitor.", "known_errors": "Such calculations failed our test of whether they predict a measured selectivity. A kinetic rule, which we fixed beforehand, turned their energies into a call of growth on one surface, on the other, or with no selectivity. It was right for 22 of 50 published cases (44%), where always saying “no selectivity” is right for 25. Of the 25 selective cases it got 6 and had 3 backwards, and it called 9 of the other 25 selective. Where all the functionals agreed it was right for 19 of 38. On 24 further cases it got 11, as does that same guess. This tests the slabs, the energies and that rule together, and says nothing of any one energy's accuracy. The simpler comparisons of rates that are given here weren't tested themselves, and neither they nor the methods' agreement should be read as a forecast of whether or where a film grows. Each surface is one small, ideal patch, which is taken to stay as it is. A rate is that of the most reactive site that was found, however scarce, so a face with few such sites can seem as reactive as one with many. Steps, grain boundaries, dirt, later reactions, the precursor's decomposition in the gas and the growth of nuclei are left out, so a ratio of first steps' rates isn't a film's selectivity. This method's transition states missed our check against measurements: r²SCAN+rVV10 put 18 of 19, mostly of small molecules on silicon and metals, lower against the gas than experiments do, and was off by 0.38 eV on average (76% of their mean size, or 3.7 decades in a rate at 250 °C), and rev-vdW-DF2 by 0.30 eV (59%). A second check judged r²SCAN+rVV10's mean errors by pass marks that we fixed beforehand. Its measurements are mostly of small molecules, and its desorptions mostly of weakly bound ones, near 200 K. The 55 free-energy barriers to desorption from metals were 22% off, mostly too high, which passes, but is no better than guessing one value for all (rev-vdW-DF2 was 30% off, mostly too low, and misses). Without Au and Ag r²SCAN+rVV10's error is 32%, which would miss. The 31 on bare oxides and graphite were 18% off, which passes (rev-vdW-DF2 was 29% off, and misses). The 20 prefactors of desorption were 1.5 decades off, mostly too high, which only just passes, but is no better than guessing one value for all. The 16 free-energy barriers to a first reaction on metals were 26% off, mostly too low, which misses (rev-vdW-DF2 was 26% off, mostly too low, and misses). The 14 free-energy barriers to a layer's decomposition on metals were 51% off, mostly too high, which misses, and is no better than guessing one value for all (rev-vdW-DF2 was 50% off, and misses). The worst was four times too high, in a perfect layer that left its fragments no free site, and 3 more layers gave no value. The 10 chances that a precursor reacts at a collision were 4.2 decades off, too high in 8, which misses, and is no better than guessing one value for all (rev-vdW-DF2 was 4.0 decades off, too high in 8, and misses). About half of those references are our estimates from the dose that saturates a face, whereas the calculation is for its best site. The 12 chances that H₂ or CH₄ reacts at a collision with a metal were 1.6 decades off, too high in 12, which passes (rev-vdW-DF2 was 1.0 decades off, too high in 10, and passes). The 43 full layers' densities were 27% off, which misses. On metals the outcome was right for 42 of 43 molecules that react on heating, and 18 of 27 that leave whole, which misses. Another 5 of its slowest cases hadn't ended. No rate was checked for a precursor of Mo, Ru or Hf, on a native oxide, or for any precursor on a layer.", "definitions": "Energies are electronic ones, in eV, with no zero-point term. A binding energy, a top and a reaction energy count from the surface and the molecule apart, and are negative where they lie lower. A reaction's top is its highest saddle, or what stands in for one, and its products may lie higher still. Its barrier is that top above the whole molecule's bound state, as it's given. No barrier was searched between that state and the gas or a path's start, so the desorption barrier is taken as the binding's size. A reaction's values are those of the site where its path was followed, and its product may lie lower at another. A table of the fastest reaction's rates takes each method's own fastest at each temperature. But on a layer each reaction's way in from the gas was followed too, and gives the top where it's the harder step. A layer's loss counts from the intact layer, with any co-reactant apart. It's that of one of the better-held molecules, so a weaker one may go sooner, and the last ones later. A method that has no value for it is given r²SCAN+rVV10's in the fates. Those and the uptakes are a freshly dosed layer's, before any co-reactant. A star marks what is bound to the surface, and ·H a molecule or ligand that has taken up a hydrogen.", "rates": {"about": "Rates are by transition-state theory, from each named method's energies on r²SCAN+rVV10's structures, with a value for each temperature. The spread is the range of the methods' logarithms. rev-vdW-DF2 and optB88-vdW are close kin, so their agreement shows little. Gases are ideal, with their translation, rigid rotation, symmetry number and spin. Calculated vibrations are r²SCAN+rVV10's harmonic ones, of the whole molecule and of the surface's light atoms that it engages. A small imaginary one counts as real, and any under 50 cm⁻¹ is raised to that. Vibrations from the clean face are r²SCAN+rVV10's harmonic ones for the same sort of state without the inhibitor, so they leave out any entropy that crowding takes. Estimated vibrations come from a rule of ours, which turns a gas's rigid motions into soft vibrations and is fitted to calculated ones, so their prefactors are only typical ones. On 919 calculated states, most of them outside that fit, it misses the free energy's thermal part by 12% on average (about 13-fold in a rate at 280 °C), and by far more with bulky ligands, so it's shifted to match a like calculated state where there is one. Every site is taken to cover 0.2 nm², to match the calculated one, to ignore its neighbours and to trap each molecule that strikes it while it's empty. Desorption follows from that by detailed balance. “At once” marks a constant over kT/h, about 10¹³ s⁻¹, where this theory fails and no spread is given. A reaction's rate is how fast an unreacted site is converted for good, if that were its only reaction. A product can fall back until its by-product leaves, or until a further step uses it up, which is assumed to take a second. Only the time that a site spends unreacted is counted, so a rate can exceed that step's. A layer's group that leaves as a molecule counts as lost only once it's in the gas. The rate includes the wait for a molecule, so it can't exceed the collisions, and methods that all reach that limit may still differ on the barrier. Tunnelling, other conformers and a weakly bound molecule's free gliding are left out, so the spread isn't the whole error. These are single steps on an ideal face, and not rates of growth.", "celsius": [250, 400, 550], "pressures_Pa": {"precursor": 10, "inhibitor": 100, "co-reactant": 100}}, "surfaces": {"oxidised W": {"is": "amorphous WO₃ with 4.1 OH per nm² (a model of tungsten's native oxide)", "note": "This is one patch of 1.5 nm² of one glass, whose sites differ from each other and from other patches'. All of its W is W(VI), where a real native oxide has lower oxides and the metal beneath it, which can take or give electrons.", "slab's_band_edges_from_the_vacuum_eV": {"r²SCAN+rVV10": {"highest_filled": -8.19, "lowest_empty": -5.36}, "HSE06-D3(BJ)": {"highest_filled": -8.97, "lowest_empty": -5.14}}}, "HfO₂": {"is": "amorphous HfO₂ with 6.7 OH per nm²", "note": "This is one patch of 1.2 nm² of one glass, whose sites differ from each other and from other patches'.", "slab's_band_edges_from_the_vacuum_eV": {"r²SCAN+rVV10": {"highest_filled": -5.69, "lowest_empty": -1.4}, "HSE06-D3(BJ)": {"highest_filled": -6.39, "lowest_empty": -1.07}}}}, "precursor_on_the_clean_surfaces": {"oxidised W": {"cell": "1.46 nm², 105 atoms before the gas, 1×1 k-points and 540 eV", "doubts": ["Some of these results are doubtful; see the notes after them."], "whole_molecule": {"held_by": "1 bond between its Mo and the face's O and 2 hydrogen bonds between its Cl and the face's H", "shortest_distances_Å": {"its Mo to the face's O": 2.43, "its Cl to the face's H": 2.55}, "bader_charge_of_the_bound_molecule_e": 0.0, "binding_energy_eV": {"r²SCAN+rVV10": -0.76, "rev-vdW-DF2": -0.54, "optB88-vdW": -0.76, "HSE06-D3(BJ)": -0.87, "ωB97M-V": -0.83, "spread": "0.33 eV (43%)"}, "vibrations": "calculated", "desorption": {"log10_prefactor_per_second_at_400_C": 16.7, "log10_rate_constant_per_second": {"r²SCAN+rVV10": [10.7, 12.1, 12.9], "rev-vdW-DF2": [12.8, "at once", "at once"], "optB88-vdW": [10.7, 12.1, 12.9], "HSE06-D3(BJ)": [9.6, 11.2, 12.2], "ωB97M-V": [10.0, 11.6, 12.5], "spread": [3.2, null, null]}}}, "fastest_reaction_by_r²SCAN+rVV10_at_400_C": {"equation": "O–H* + MoO₂Cl₂ → O–MoO₂Cl* + HCl", "doubts": ["Some of these results are doubtful; see the notes after them."], "sort": "exchange of its Cl with the face's O–H", "lengths_at_its_top_Å": {"O–H, parting": 1.25, "O–H, forming": 1.17, "O–Mo, forming": 2.28}, "reaction_energy_with_the_by_product_in_the_gas_eV": {"r²SCAN+rVV10": 0.01, "rev-vdW-DF2": 0.1, "optB88-vdW": -0.04, "HSE06-D3(BJ)": -0.15, "ωB97M-V": -0.04, "spread": "0.25 eV"}, "the_same_with_the_product_settled_to_a_lower_form_which_the_rates_do_not_use_eV": {"r²SCAN+rVV10": -0.16, "rev-vdW-DF2": -0.02, "optB88-vdW": -0.15, "HSE06-D3(BJ)": -0.28, "ωB97M-V": -0.26, "spread": "0.26 eV (162%)"}, "desorption_barrier_of_the_by_product_eV": {"r²SCAN+rVV10": 0.44, "rev-vdW-DF2": 0.37, "optB88-vdW": 0.43, "HSE06-D3(BJ)": 0.39, "ωB97M-V": 0.36, "spread": "0.08 eV (18%)"}, "vibrations": "calculated", "log10_prefactor_per_second_at_400_C": 12.0, "notes_on_the_results": {"doubts": ["Its top is that of an earlier step, on the one way that DFT traced back from its path's start, and another way might be lower."]}}, "other_reactions": [{"equation": "O–H* + MoO₂Cl₂ → O–MoOCl₂(OH)*", "r²SCAN+rVV10": {"reaction_energy_eV": -0.85}, "notes_on_the_results": {"doubts": ["At 400 °C its product mostly falls back."]}}, {"equation": "MoO₂Cl₂ → MoO₂Cl* + Cl*", "doubts": ["Some of these results are doubtful; see the notes after them."], "r²SCAN+rVV10": {"reaction_energy_eV": -0.58}, "notes_on_the_results": {"doubts": ["At 400 °C its product mostly falls back.", "Its saddle is very loose, or another motion's."]}}], "notes_on_the_results": {"doubts": ["D3's coefficients for W switch near these structures, by a step of about 0.13 eV for each such atom, so HSE06-D3(BJ)'s values are less sure."]}}, "HfO₂": {"doubts": ["Some of these results are doubtful; see the notes after them."], "whole_molecule": {"held_by": "2 bonds between its Mo and the face's O, 1 bond between its O and the face's Hf, 1 hydrogen bond between its Cl and the face's H and 1 hydrogen bond between its O and the face's H", "shortest_distances_Å": {"its Mo to the face's O": 2.07, "its O to the face's Hf": 2.21, "its Cl to the face's H": 2.14}, "its_most_stretched_bond": "Mo–Cl, by 9%", "bader_charge_of_the_bound_molecule_e": -0.22, "binding_energy_eV": {"r²SCAN+rVV10": -1.92, "rev-vdW-DF2": -1.5, "optB88-vdW": -1.7, "HSE06-D3(BJ)": -1.88, "ωB97M-V": -1.86, "spread": "0.42 eV (22%)"}, "vibrations": "calculated", "desorption": {"log10_prefactor_per_second_at_400_C": 18.1, "log10_rate_constant_per_second": {"r²SCAN+rVV10": [0.8, 4.7, 7.1], "rev-vdW-DF2": [4.8, 7.8, 9.7], "optB88-vdW": [3.0, 6.4, 8.5], "HSE06-D3(BJ)": [1.3, 5.0, 7.4], "ωB97M-V": [1.4, 5.1, 7.5], "spread": [4.0, 3.1, 2.6]}}}, "fastest_reaction_by_r²SCAN+rVV10_at_400_C": {"equation": "O–H* + MoO₂Cl₂ → O–MoO₂Cl* + HCl", "doubts": ["Some of these results are doubtful; see the notes after them."], "sort": "exchange of its Cl with the face's O–H", "lengths_at_its_top_Å": {"O–H, parting": 1.37, "H–Cl, forming": 1.44, "Mo–O, forming": 1.89}, "reaction_energy_with_the_by_product_in_the_gas_eV": {"r²SCAN+rVV10": -1.02, "rev-vdW-DF2": -0.77, "optB88-vdW": -0.89, "HSE06-D3(BJ)": -1.1, "ωB97M-V": -1.01, "spread": "0.33 eV (32%)"}, "the_same_with_the_product_settled_to_a_lower_form_which_the_rates_do_not_use_eV": {"r²SCAN+rVV10": -1.22, "rev-vdW-DF2": -0.93, "optB88-vdW": -1.05, "HSE06-D3(BJ)": -1.31, "ωB97M-V": -1.21, "spread": "0.38 eV (31%)"}, "desorption_barrier_of_the_by_product_eV": {"r²SCAN+rVV10": 0.36, "rev-vdW-DF2": 0.33, "optB88-vdW": 0.36, "HSE06-D3(BJ)": 0.38, "ωB97M-V": 0.28, "spread": "0.10 eV (28%)"}, "vibrations": "calculated", "log10_prefactor_per_second_at_400_C": 12.4, "notes_on_the_results": {"doubts": ["An approximate top stands in for its transition state, so its rate is rough.", "Its top is a saddle that a separate search of ours found, and wasn't converged again here."]}}, "other_reactions": [{"equation": "MoO₂Cl₂ → MoO₂Cl* + Cl*", "doubts": ["Some of these results are doubtful; see the notes after them."], "r²SCAN+rVV10": {"reaction_energy_eV": -1.87}, "notes_on_the_results": {"doubts": ["At 400 °C its product mostly falls back.", "One of its bonds parts where no saddle was located, so its saddle is that of another stage.", "Its saddle is very loose, or another motion's."]}}, {"equation": "O–H* + MoO₂Cl₂ → O–MoOCl₂(OH)*", "doubts": ["Some of these results are doubtful; see the notes after them."], "r²SCAN+rVV10": {"reaction_energy_eV": -1.96}, "notes_on_the_results": {"doubts": ["At 400 °C its product mostly falls back.", "Its reaction energy is that of a lower form of the product, to which no way was calculated."]}}], "notes_on_the_results": {"doubts": ["D3's coefficients for Mo switch near these structures, by a step of about 0.09 eV for each such atom, so HSE06-D3(BJ)'s values are less sure."]}}}, "inhibitor_on_the_clean_surfaces": {"oxidised W": {"cell": "1.46 nm², 105 atoms before the gas, 1×1 k-points and 540 eV", "doubts": ["Some of these results are doubtful; see the notes after them."], "whole_molecule": {"held_by": "2 hydrogen bonds between its O and the face's H", "shortest_distances_Å": {"its O to the face's H": 1.56}, "bader_charge_of_the_bound_molecule_e": 0.1, "binding_energy_eV": {"r²SCAN+rVV10": -1.26, "rev-vdW-DF2": -1.13, "optB88-vdW": -1.41, "HSE06-D3(BJ)": -1.22, "ωB97M-V": -1.26, "spread": "0.28 eV (22%)"}, "vibrations": "calculated", "desorption": {"log10_prefactor_per_second_at_400_C": 19.6, "log10_rate_constant_per_second": {"r²SCAN+rVV10": [8.8, 11.2, 12.7], "rev-vdW-DF2": [10.0, 12.2, "at once"], "optB88-vdW": [7.3, 10.1, 11.8], "HSE06-D3(BJ)": [9.2, 11.5, 13.0], "ωB97M-V": [8.8, 11.2, 12.7], "spread": [2.7, 2.1, null]}}}, "fastest_reaction_by_r²SCAN+rVV10_at_400_C": {"equation": "O–H* + Si(nPr)(OMe)₃ → O–Si(nPr)(OMe)₂* + MeOH", "doubts": ["Its top is the highest structure on the lowest way through all that DFT's search calculated, and may be no true saddle.", "Some of these results are doubtful; see the notes after them."], "sort": "exchange of its OMe with the face's O–H", "lengths_at_its_top_Å": {"O–H, parting": 2.2, "Si–O, parting": 1.78, "H–O, forming": 1.02, "Si–O, forming": 2.29}, "reaction_energy_with_the_by_product_in_the_gas_eV": {"r²SCAN+rVV10": -0.79, "rev-vdW-DF2": -0.71, "optB88-vdW": -0.94, "HSE06-D3(BJ)": -0.82, "ωB97M-V": -0.85, "spread": "0.23 eV (29%)"}, "the_same_with_the_product_settled_to_a_lower_form_which_the_rates_do_not_use_eV": {"r²SCAN+rVV10": -0.96, "rev-vdW-DF2": -0.86, "optB88-vdW": -1.09, "HSE06-D3(BJ)": -0.99, "ωB97M-V": -1.0, "spread": "0.23 eV (24%)"}, "desorption_barrier_of_the_by_product_eV": {"r²SCAN+rVV10": 0.96, "rev-vdW-DF2": 0.85, "optB88-vdW": 0.93, "HSE06-D3(BJ)": 0.76, "ωB97M-V": 0.82, "spread": "0.20 eV (21%)"}, "vibrations": "calculated and estimated", "log10_prefactor_per_second_at_400_C": 11.2, "notes_on_the_results": {"doubts": ["An approximate top stands in for its transition state, so its rate is rough."]}}, "other_reactions": [{"equation": "Si(nPr)(OMe)₃ → Si(nPr)(OMe)₂* + OMe*", "doubts": ["Some of these results are doubtful; see the notes after them."], "r²SCAN+rVV10": {"reaction_energy_eV": -1.35}, "notes_on_the_results": {"doubts": ["At 400 °C its product mostly falls back.", "Its saddle is DFT's version of a proposed path's top, and wasn't joined to the reactants and the product, so a higher one may lie on the way."]}}], "notes_on_the_results": {"doubts": ["D3's coefficients for W switch near these structures, by a step of about 0.13 eV for each such atom, so HSE06-D3(BJ)'s values are less sure."]}}, "HfO₂": {"whole_molecule": {"held_by": "1 bond between its O and the face's Hf and 1 hydrogen bond between its O and the face's H", "shortest_distances_Å": {"its O to the face's Hf": 2.37, "its O to the face's H": 1.99}, "bader_charge_of_the_bound_molecule_e": 0.01, "binding_energy_eV": {"r²SCAN+rVV10": -1.54, "rev-vdW-DF2": -1.2, "optB88-vdW": -1.58, "HSE06-D3(BJ)": -1.63, "ωB97M-V": -1.67, "spread": "0.47 eV (31%)"}, "vibrations": "calculated", "desorption": {"log10_prefactor_per_second_at_400_C": 20.4, "log10_rate_constant_per_second": {"r²SCAN+rVV10": [7.0, 10.0, 11.9], "rev-vdW-DF2": [10.3, 12.6, "at once"], "optB88-vdW": [6.7, 9.8, 11.7], "HSE06-D3(BJ)": [6.2, 9.4, 11.4], "ωB97M-V": [5.7, 9.1, 11.1], "spread": [3.5, null]}}}, "fastest_reaction_by_r²SCAN+rVV10_at_400_C": {"equation": "O–H* + Si(nPr)(OMe)₃ → O–Si(nPr)(OMe)₂* + MeOH", "sort": "exchange of its OMe with the face's O–H", "lengths_at_its_top_Å": {"O–H, parting": 1.24, "Si–O, parting": 1.88, "H–O, forming": 1.19, "Si–O, forming": 1.64}, "reaction_energy_with_the_by_product_in_the_gas_eV": {"r²SCAN+rVV10": -0.8, "rev-vdW-DF2": -0.69, "optB88-vdW": -0.84, "HSE06-D3(BJ)": -0.94, "ωB97M-V": -0.83, "spread": "0.25 eV (31%)"}, "the_same_with_the_product_settled_to_a_lower_form_which_the_rates_do_not_use_eV": {"r²SCAN+rVV10": -1.09, "rev-vdW-DF2": -0.87, "optB88-vdW": -1.13, "HSE06-D3(BJ)": -1.22, "ωB97M-V": -1.2, "spread": "0.35 eV (32%)"}, "desorption_barrier_of_the_by_product_eV": {"r²SCAN+rVV10": 1.14, "rev-vdW-DF2": 1.02, "optB88-vdW": 1.12, "HSE06-D3(BJ)": 1.05, "ωB97M-V": 1.12, "spread": "0.12 eV (11%)"}, "vibrations": "calculated", "log10_prefactor_per_second_at_400_C": 10.8}, "other_reactions": [{"equation": "Si(nPr)(OMe)₃ → Si(nPr)(OMe)₂* + OMe*, with further changes of bonds", "r²SCAN+rVV10": {"reaction_energy_eV": -1.93}, "notes_on_the_results": {"doubts": ["At 400 °C its product mostly falls back.", "Bonds other than its own changed too, and the energies include that.", "A path with a saddle 0.19 eV lower was passed over, for its poorer product or its other stages."]}}]}}, "inhibitor_layers": {"oxidised W": {"form": "a layer of SiC₅H₁₃O₂ from Si(nPr)(OMe)₃, held by Si–O bonds, in place of some of the face's H (Si(nPr)(OMe)₃ + H* → SiC₅H₁₃O₂* + CH₄O)", "doubts": ["Some of these results are doubtful; see the notes after them."], "molecules_in_the_cell": 3, "molecules_per_nm2": 2.0, "height_Å": 4.8, "bonds_to_the_face": {"Si–O": {"for_each_molecule": 1.0, "mean_Å": 1.64}}, "hydrogen_bonds": {"the face's O–H to its O": {"for_each_molecule": 0.3, "mean_Å": 1.74}}, "share_of_the_face_hidden_from_above": 0.86, "widest_opening_from_above_Å": 1.9, "widest_opening_with_one_missing_Å": 4.7, "face's_protons_left_in_the_cell": {"O–H": 3}, "energy_of_adding_the_first_eV": {"r²SCAN+rVV10": -0.96, "rev-vdW-DF2": -0.84, "optB88-vdW": -1.08, "HSE06-D3(BJ)": -0.95, "ωB97M-V": -0.99, "spread": "0.24 eV (25%)"}, "loss_by_heat": {"equation": "C₅H₁₃O₃Si* + H* → C₅H₁₄O₃Si", "doubts": ["Some of these results are doubtful; see the notes after them."], "reaction_energy_with_the_by_product_in_the_gas_eV": {"r²SCAN+rVV10": 2.54, "rev-vdW-DF2": 2.21, "optB88-vdW": 2.65, "HSE06-D3(BJ)": 2.22, "ωB97M-V": 2.7, "spread": "0.49 eV (19%)"}, "vibrations": "calculated", "log10_rate_per_molecule_per_second": {"r²SCAN+rVV10": [-5.5, -1.4, 1.2], "rev-vdW-DF2": [-3.7, -0.1, 2.3], "optB88-vdW": [-0.4, 2.0], "HSE06-D3(BJ)": [-0.6, 1.8], "ωB97M-V": [-6.9, -2.5, 0.3]}, "notes_on_the_results": {"doubts": ["D3's coefficients for W switch near these structures, by a step of about 0.13 eV for each such atom, so HSE06-D3(BJ)'s values are less sure.", "The layer is crowded, in that its weakest molecule gains 0.3 eV less than a lone one in r²SCAN+rVV10. Any one molecule's loss can relieve that, so a fast loss may only thin the layer."]}}, "loss_by_H₂": {"equation": "C₅H₁₃O₃Si* + H₂ → C₅H₁₄O₃Si + H*", "doubts": ["Some of these results are doubtful; see the notes after them."], "reaction_energy_with_the_by_product_in_the_gas_eV": {"r²SCAN+rVV10": 2.27, "rev-vdW-DF2": 2.12, "optB88-vdW": 2.54, "HSE06-D3(BJ)": 2.2, "ωB97M-V": 2.19, "spread": "0.42 eV (19%)"}, "vibrations": "calculated", "log10_rate_per_molecule_per_second": {"r²SCAN+rVV10": [-16.6, -12.2, -9.3], "rev-vdW-DF2": [-16.1, -11.8, -9.0], "optB88-vdW": [-16.6, -12.1, -9.3], "HSE06-D3(BJ)": [-16.3, -11.9, -9.1], "ωB97M-V": [-18.2, -13.4, -10.3], "spread": [2.1, 1.6, 1.3]}, "notes_on_the_results": {"doubts": ["D3's coefficients for W switch near these structures, by a step of about 0.13 eV for each such atom, so HSE06-D3(BJ)'s values are less sure.", "The layer is crowded, in that its weakest molecule gains 0.3 eV less than a lone one in r²SCAN+rVV10. Any one molecule's loss can relieve that, so a fast loss may only thin the layer."]}}, "notes_on_the_results": {"doubts": ["D3's coefficients for W switch near these structures, by a step of about 0.13 eV for each such atom, so HSE06-D3(BJ)'s values are less sure."]}}, "HfO₂": {"form": "a layer of SiC₅H₁₃O₂ from Si(nPr)(OMe)₃, held by Si–O bonds, in place of some of the face's H (Si(nPr)(OMe)₃ + H* → SiC₅H₁₃O₂* + CH₄O)", "molecules_in_the_cell": 3, "molecules_per_nm2": 2.5, "bonds_to_the_face": {"Si–O": {"for_each_molecule": 1.0, "mean_Å": 1.61}, "O–Hf": {"for_each_molecule": 0.7, "mean_Å": 2.52}}, "hydrogen_bonds": {"the face's O–H to its O": {"for_each_molecule": 0.7, "mean_Å": 1.82}}, "share_of_the_face_hidden_from_above": 0.96, "widest_opening_from_above_Å": 1.4, "widest_opening_with_one_missing_Å": 4.1, "face's_protons_left_in_the_cell": {"O–H": 5}, "energy_of_adding_the_first_eV": {"r²SCAN+rVV10": -1.0, "rev-vdW-DF2": -0.85, "optB88-vdW": -1.1, "HSE06-D3(BJ)": -1.19, "ωB97M-V": -1.07, "spread": "0.34 eV (34%)"}, "loss_by_heat": {"equation": "C₅H₁₃O₃Si* + H* → C₅H₁₄O₃Si", "doubts": ["Some of these results are doubtful; see the notes after them."], "reaction_energy_with_the_by_product_in_the_gas_eV": {"r²SCAN+rVV10": 2.25, "rev-vdW-DF2": 1.91, "optB88-vdW": 2.3, "HSE06-D3(BJ)": 2.2, "ωB97M-V": 2.36, "spread": "0.45 eV (20%)"}, "vibrations": "calculated", "log10_rate_per_molecule_per_second": {"r²SCAN+rVV10": [1.1, 5.6, 7.6], "rev-vdW-DF2": [4.3, 7.2, 8.5], "optB88-vdW": [0.5, 5.3, 7.9], "HSE06-D3(BJ)": [1.6, 5.9, 7.8], "ωB97M-V": [0.0, 4.7, 6.8], "spread": [4.3, 2.5, 1.7]}, "notes_on_the_results": {"doubts": ["A stretch of its way has no located saddle, and a higher one may lie there.", "The layer is crowded, in that its weakest molecule gains 0.5 eV less than a lone one in r²SCAN+rVV10. Any one molecule's loss can relieve that, so a fast loss may only thin the layer."]}}, "loss_by_H₂": {"equation": "C₅H₁₃O₃Si* + H₂ → C₅H₁₄O₃Si + H*", "doubts": ["Its top is the highest structure on the lowest way through all that DFT's search calculated, and may be no true saddle.", "Some of these results are doubtful; see the notes after them."], "reaction_energy_with_the_by_product_in_the_gas_eV": {"r²SCAN+rVV10": 2.75, "rev-vdW-DF2": 2.48, "optB88-vdW": 2.9, "HSE06-D3(BJ)": 2.59, "ωB97M-V": 2.76, "spread": "0.42 eV (15%)"}, "vibrations": "calculated and estimated", "log10_rate_per_molecule_per_second": {"r²SCAN+rVV10": [-14.3, -8.8, -6.2], "rev-vdW-DF2": [-12.3, -8.6, -6.3], "optB88-vdW": [-15.7, -9.7, -6.7], "HSE06-D3(BJ)": [-12.8, -8.1, -5.9], "ωB97M-V": [-14.5, -9.4, -6.9], "spread": [3.4, 1.6, 1.0]}, "notes_on_the_results": {"doubts": ["An approximate top stands in for its transition state, so its rate is rough.", "Its top has no imaginary vibration among the atoms that were moved, so it's very flat, or needs more of the face to move.", "The layer is crowded, in that its weakest molecule gains 0.5 eV less than a lone one in r²SCAN+rVV10. Any one molecule's loss can relieve that, so a fast loss may only thin the layer."]}}}}, "precursor_on_a_full_layer": {"oxidised W": {"note": "These take the layer as given, though r²SCAN+rVV10 doesn't show it to stay at 550 °C.", "cell": "1.46 nm², with 165 atoms in the slab and its layer, 1×1 k-points and a cutoff of 540 eV", "doubts": ["Some of these results are doubtful; see the notes after them."], "not_searched": ["The clean face's reaction MoO₂Cl₂ → MoO₂Cl* + Cl* wasn't searched here.", "The clean face's reaction O–H* + MoO₂Cl₂ → O–MoOCl₂(OH)* wasn't searched here."], "whole_molecule": {"held_by": "bonding of its Mo to an inhibitor's O", "shortest_distances_Å": {"its Mo to an inhibitor's O": 2.29}, "height_of_its_Mo_above_the_undisturbed_layer's_highest_heavy_atom_Å": -0.5, "bader_charge_of_the_bound_molecule_e": -0.1, "binding_energy_eV": {"r²SCAN+rVV10": -0.73, "rev-vdW-DF2": -0.54, "optB88-vdW": -0.75, "HSE06-D3(BJ)": -0.74, "ωB97M-V": -0.74, "spread": "0.21 eV (29%)"}, "vibrations": "estimated", "desorption": {"log10_prefactor_per_second_at_400_C": 17.9, "log10_rate_constant_per_second": {"r²SCAN+rVV10": [11.2, 12.7, "at once"], "rev-vdW-DF2": ["at once", "at once", "at once"], "optB88-vdW": [11.0, 12.5, "at once"], "HSE06-D3(BJ)": [11.1, 12.6, "at once"], "ωB97M-V": [11.1, 12.6, "at once"]}}}, "other_reactions": [{"equation": "O–[C₅H₁₃O₂Si]* + MoO₂Cl₂ → O–MoO₂Cl* + [C₅H₁₃O₂Si]Cl, where the inhibitor's group is in square brackets", "doubts": ["Some of these results are doubtful; see the notes after them."], "r²SCAN+rVV10": {"reaction_energy_with_the_by_product_in_the_gas_eV": 0.73}, "notes_on_the_results": {"doubts": ["Its saddle wasn't followed down to the reactants and the products.", "In the learned potential its products didn't keep the equation's bonds while they lay together on the surface, so only their energy apart is given."]}}], "notes_on_the_results": {"doubts": ["D3's coefficients for W switch near these structures, by a step of about 0.13 eV for each such atom, so HSE06-D3(BJ)'s values are less sure."]}}, "HfO₂": {"note": "These take the layer as given, though r²SCAN+rVV10 doesn't show it to stay at 250 or 400 or 550 °C.", "doubts": ["Some of these results are doubtful; see the notes after them."], "not_searched": ["The clean face's reaction O–H* + MoO₂Cl₂ → O–MoOCl₂(OH)* wasn't searched here."], "whole_molecule": {"held_by": "no bond or hydrogen bond, going by distances", "shortest_distances_Å": {"its Mo to an inhibitor's H": 2.92}, "height_of_its_Mo_above_the_undisturbed_layer's_highest_heavy_atom_Å": 0.9, "bader_charge_of_the_bound_molecule_e": -0.02, "binding_energy_eV": {"r²SCAN+rVV10": -0.39, "rev-vdW-DF2": -0.34, "optB88-vdW": -0.52, "HSE06-D3(BJ)": -0.49, "spread": "0.18 eV (46%)"}, "vibrations": "estimated", "desorption": {"log10_rate_constant_per_second": {"r²SCAN+rVV10": ["at once", "at once", "at once"], "rev-vdW-DF2": ["at once", "at once", "at once"], "optB88-vdW": [12.8, "at once", "at once"], "HSE06-D3(BJ)": ["at once", "at once", "at once"]}}}, "other_reactions": [{"equation": "O–[C₅H₁₃O₂Si]* + MoO₂Cl₂ → O–MoOCl₂(O[C₅H₁₃O₂Si])*, where the inhibitor's group is in square brackets", "doubts": ["Some of these results are doubtful; see the notes after them."], "notes_on_the_results": {"doubts": ["At 400 °C its product mostly falls back.", "Its saddle wasn't followed down to the reactants and the products.", "Other bonds changed too, or an inhibitor was pushed up, and the energies include that."]}}], "notes_on_the_results": {"doubts": ["D3's coefficients for Mo switch near these structures, by a step of about 0.14 eV for each such atom, so HSE06-D3(BJ)'s values are less sure."]}}}, "precursor_on_a_layer_with_one_molecule_missing": {"oxidised W": {"note": "These take the layer as given, though r²SCAN+rVV10 doesn't show it to stay at 550 °C.", "cell": "1.46 nm², with 145 atoms in the slab and its layer, 1×1 k-points and a cutoff of 540 eV", "doubts": ["Some of these results are doubtful; see the notes after them."], "not_searched": ["The clean face's reaction MoO₂Cl₂ → MoO₂Cl* + Cl* wasn't searched here.", "The clean face's reaction O–H* + MoO₂Cl₂ → O–MoOCl₂(OH)* wasn't searched here."], "whole_molecule": {"held_by": "bonding of its Mo to the face's O and bonding of its O to the face's W", "shortest_distances_Å": {"its O to the face's W": 2.22, "its Mo to the face's O": 2.13}, "height_of_its_Mo_above_the_undisturbed_layer's_highest_heavy_atom_Å": -2.4, "bader_charge_of_the_bound_molecule_e": -0.07, "binding_energy_eV": {"r²SCAN+rVV10": -0.9, "rev-vdW-DF2": -0.73, "optB88-vdW": -0.92, "HSE06-D3(BJ)": -0.89, "ωB97M-V": -0.65, "spread": "0.27 eV (30%)"}, "vibrations": "estimated", "desorption": {"log10_prefactor_per_second_at_400_C": 17.9, "log10_rate_constant_per_second": {"r²SCAN+rVV10": [9.6, 11.4, 12.6], "rev-vdW-DF2": [11.2, 12.7, "at once"], "optB88-vdW": [9.4, 11.3, 12.5], "HSE06-D3(BJ)": [9.7, 11.5, 12.7], "ωB97M-V": [12.0, "at once", "at once"], "spread": [2.6, null, null]}}}, "notes_on_the_results": {"doubts": ["D3's coefficients for W switch near these structures, by a step of about 0.13 eV for each such atom, so HSE06-D3(BJ)'s values are less sure."]}}, "HfO₂": {"note": "These take the layer as given, though r²SCAN+rVV10 doesn't show it to stay at 250 or 400 or 550 °C.", "doubts": ["Some of these results are doubtful; see the notes after them."], "not_searched": ["The clean face's reaction O–H* + MoO₂Cl₂ → O–MoOCl₂(OH)* wasn't searched here."], "whole_molecule": {"held_by": "bonding of its Mo to the face's O, bonding of its O to the face's Hf and hydrogen bonding of its Cl to the face's H", "shortest_distances_Å": {"its Cl to the face's H": 2.51, "its O to the face's Hf": 2.29, "its Mo to the face's O": 2.01}, "height_of_its_Mo_above_the_undisturbed_layer's_highest_heavy_atom_Å": -2.4, "bader_charge_of_the_bound_molecule_e": -0.24, "binding_energy_eV": {"r²SCAN+rVV10": -1.52, "rev-vdW-DF2": -1.27, "optB88-vdW": -1.56, "HSE06-D3(BJ)": -1.64, "ωB97M-V": -1.52, "spread": "0.37 eV (24%)"}, "vibrations": "estimated", "desorption": {"log10_prefactor_per_second_at_400_C": 17.2, "log10_rate_constant_per_second": {"r²SCAN+rVV10": [2.5, 5.8, 7.9], "rev-vdW-DF2": [5.0, 7.7, 9.4], "optB88-vdW": [2.1, 5.5, 7.6], "HSE06-D3(BJ)": [1.3, 4.9, 7.1], "ωB97M-V": [2.5, 5.8, 7.9], "spread": [3.7, 2.8, 2.3]}}}, "other_reactions": [{"equation": "O–[C₅H₁₃O₂Si]* + MoO₂Cl₂ → O–MoO₂Cl* + [C₅H₁₃O₂Si]Cl*, where the inhibitor's group is in square brackets", "doubts": ["Some of these results are doubtful; see the notes after them."], "r²SCAN+rVV10": {"reaction_energy_eV": -0.91}, "notes_on_the_results": {"doubts": ["At 400 °C its product mostly falls back.", "Other bonds changed too, or an inhibitor was pushed up, and the energies include that."]}}], "notes_on_the_results": {"doubts": ["Other bonds changed too, or an inhibitor was pushed up, and the energies include that.", "D3's coefficients for Mo switch near these structures, by a step of about 0.13 eV for each such atom, so HSE06-D3(BJ)'s values are less sure."]}}}, "comparison": {"about": "These are calculated steps on ideal slabs, and no forecast of whether or where a film grows, even where the methods agree. A rule that we built on such steps called 22 of 50 published cases of selective deposition rightly (44%), where always saying “no selectivity” gets 25. What follows comes from the same states as the rates above. The precursor's uptake is how often an empty site gains it for at least a second. Where the bound molecule stays that long, every collision is assumed to count, less any that a calculated saddle before that state turns back. Otherwise it's the collisions times the chance of its likeliest reaction that leaves its central atom there. It has a range where a product can fall back or carry that atom off, or where the whole molecule, if it ignored its neighbours, would fill most sites but leaves within a second, as the further step that uses that state up takes a second or no time. Where r²SCAN+rVV10 has a by-product leave within that second, its calculated exit is the further step, and gives no range. By our own criterion the inhibitor stays where a lone molecule takes the layer's form within 100 s at 100 Pa, and then can't return to the gas within a second. A form that loses an H to a metal, or an acidic one to a bare metallic nitride's N or a metal's adsorbed O (whose hop to the metal is assumed), stays instead unless it's over 0.2 eV uphill in free energy, with that H adsorbed or gone as H₂ at 0.1 Pa, and always where we lack the H's energy. The layer is then taken to be complete, unless heat removes one of its molecules, or takes one over the top of a scission on a metal (other than a β hydrogen's), within a second, which may only thin it, and the precursor then has no rate. Nor has it where a form that wouldn't last crosses such a top, or loses one of two fragments other than H, sooner than it returns to the gas. Otherwise, where no form stays the surface is taken to be clean, though a few molecules may still break there, and where only another form does, whose layer wasn't calculated, the precursor has no rate. A layer is full by our own cut-off on what a further molecule gains, and a missing molecule's site is as it was before the inhibitor came. Further bonds, cross-links and reactions of a molecule's leftover ligands are left out, and only a few sorts of loss were searched. A form that has given off a by-product is assumed not to return, though on a hydroxylated oxide it might, by taking a neighbouring OH's proton.", "the_inhibitor's_fate": {"oxidised W": {"r²SCAN+rVV10": ["stays", "stays", "thins or decomposes"], "rev-vdW-DF2": ["stays", "stays", "thins or decomposes"], "optB88-vdW": ["stays", "stays", "thins or decomposes"], "HSE06-D3(BJ)": ["stays", "stays", "thins or decomposes"], "ωB97M-V": ["stays", "stays", "thins or decomposes"]}, "HfO₂": {"r²SCAN+rVV10": ["thins or decomposes", "thins or decomposes", "thins or decomposes"], "rev-vdW-DF2": ["thins or decomposes", "thins or decomposes", "thins or decomposes"], "optB88-vdW": ["thins or decomposes", "thins or decomposes", "thins or decomposes"], "HSE06-D3(BJ)": ["thins or decomposes", "thins or decomposes", "thins or decomposes"], "ωB97M-V": ["stays", "thins or decomposes", "thins or decomposes"]}}, "log10_of_the_precursor's_uptake_on_oxidised W_over_that_on_HfO₂": {"without the inhibitor": {"r²SCAN+rVV10": ["-2.3 to -0.5", "-2.8 to -1.4", "-3.1 to -1.9"], "rev-vdW-DF2": ["-4.0 to -1.7", "-4.2 to -2.3", "-4.1 to -2.6"], "optB88-vdW": ["-2.4 to -0.6", "-2.9 to -1.4", "-3.2 to -1.9"], "HSE06-D3(BJ)": ["-1.9 to -0.1", "-2.6 to -0.7", "-2.9 to -1.3"], "ωB97M-V": ["-3.1 to -1.9", -3.4, -3.6], "spread": [2.1, 2.7, 2.3]}}, "at_400_C": {"the inhibitor": "By r²SCAN+rVV10, on oxidised W the inhibitor stays, and on HfO₂ it thins or decomposes. On oxidised W the inhibitor's own barrier is rough, as its top is no saddle. On oxidised W heat removes a better-held molecule of the layer in about 10^1 s (C₅H₁₃O₃Si* + H* → C₅H₁₄O₃Si, +2.5 eV), which may only thin it, as it's crowded. What that leaves can differ from the calculated gap. On oxidised W each of its molecules keeps a reactive group on its Si, whose further reactions are left out. On HfO₂ heat removes a better-held molecule of the layer in very roughly 10^-6 s (C₅H₁₃O₃Si* + H* → C₅H₁₄O₃Si, +2.2 eV). What that leaves can differ from the calculated gap.", "without the inhibitor": "By r²SCAN+rVV10, on oxidised W the precursor is taken up by reacting (O–H* + MoO₂Cl₂ → O–MoO₂Cl* + HCl), at about 10^1 s⁻¹, or at about 10^3 s⁻¹ if the product of another path (O–H* + MoO₂Cl₂ → O–MoOCl₂(OH)*), which can fall back, is used up at once. On oxidised W that reaction may have an easier way than the one that is given, so the rate may be too low. On HfO₂ the precursor is taken up by reacting (O–H* + MoO₂Cl₂ → O–MoO₂Cl* + HCl), at very roughly 10^4 s⁻¹. On HfO₂ the top is approximate, so the rate is rough. Its calculated uptake is at least tenfold faster on HfO₂ by r²SCAN+rVV10, rev-vdW-DF2, optB88-vdW and ωB97M-V, but left undecided between the two by HSE06-D3(BJ). It's over 1 s⁻¹ on both by r²SCAN+rVV10, optB88-vdW, HSE06-D3(BJ) and ωB97M-V."}}}